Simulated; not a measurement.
{"material": "Ta(110) on HfN(110) (rock salt structure)", "family": "metal films on conducting carbides and nitrides", "design": {"metal": "Ta(110)", "substrate": "HfN(110)"}, "interface": "Ta(110) on HfN(110) (rock salt structure)", "metal_structure": "bcc", "model": "A clean film on a clean face, at 0 K. It is strained to a common cell with at least six of its atoms to a layer, and never to a smaller one or a multiple of that, even where the two lattices match, so it usually meets the face at many different sites. The work of adhesion is the work to part them, or twice the metal's surface energy if that is less. The contact angle follows from it by the Young–Dupré equation.", "method": "r²SCAN+rVV10 with PAW at 450 eV, in the DFT code. The learned potential PET-MAD searched for the face's reconstruction and the film's placing, and DFT relaxed the lowest that it found, with the ceramic's lower half held and the film's outer layers rigid. There is no dipole correction. Each material's crystal and surface energy, and an insulator's band edges, were calculated once beforehand, and aren't among this design's timed runs.", "check_against_measurements": {"summary": "The work of adhesion was compared with published wetting, mostly read at second hand (Samsonov 1980, Xiao 1996, Nicholas 1998, Frage 2002, and others). Nearly all is of liquid drops, whose works were divided by 0.78, the median ratio of the liquids' measured tensions to the calculated surface energies. Only six pairs on these crystals were scored, too few for a verdict. Changes between Ag, Cu, Co and Ni on TiN were 0.89 J/m² off, against 1.68 for predicting none. The one change of substrate was 2.7 J/m² off, against a single doubtful angle for Co on ZrN, so the least change is supported only for a change of metal. On TiN and TiC, Ag, Cu, Co and Sn came out 0.5 to 1.2 J/m² too high. Pairs that reacted in the laboratory or were disputed were left out, though some are allowed here, such as Co on TiC. The angle was not scored, and the height is unchecked. Those six are all on the rock salt structure. Two that were found later, Cu on Mo₂C and Ag on Ti₂SnC, were missed by 0.1 and 0.2 J/m². The second was calculated to wet fully, so its value is just twice silver's surface energy. The other structures are unchecked, as are films of Sb, Bi and compounds.", "properties": {"work of adhesion": {"bar": "missed, with an error in a change of 1.30 J/m² where at most 0.45 was allowed, on 4 independent changes where 8 were needed", "least_change_taken_as_resolved": "1.5 J/m²"}}}, "work_of_adhesion_J_per_m2": 3.9, "work_to_part_J_per_m2": 3.9, "work_to_part_before_sides_relax_J_per_m2": 4.78, "work_to_part_by_PET_MAD_J_per_m2": 3.46, "given_back_as_sides_relax_J_per_m2": {"film": 0.73, "ceramic": 0.15}, "contact_angle_degrees": 69, "metal_surface_energy_J_per_m2": 2.86, "ceramic_surface_energy_mean_of_both_faces_J_per_m2": 3.13, "first_layer_above_highest_ceramic_atom_angstrom": 2.16, "first_layer_to_nearest_ceramic_atom": {"Ta–N": {"least_angstrom": 2.14, "mean_angstrom": 2.74, "film_atoms": 11, "film_atoms_near_the_least": 5, "near_means_within_angstrom": 0.35}, "Ta–Hf": {"least_angstrom": 2.74, "mean_angstrom": 2.89, "film_atoms": 11, "film_atoms_near_the_least": 10, "near_means_within_angstrom": 0.35}}, "in_the_top_angstrom_of_a_cell_of_the_bare_face": "1 Hf and 1 N", "area_angstrom2": 86.5, "film_principal_strains": [0.0119, 0.0119], "angle_as_laid_between_film_shortest_in_plane_bond_and_face_shortest_repeat_degrees": 25.2, "k_mesh": [5, 2, 1], "structure_relaxed_by_PET_MAD": {"cell_angstrom": [[3.193, 4.515, 0.0], [-12.77, 9.03, 0.0], [0.0, 0.0, 28.256]], "elements": ["N", "N", "N", "N", "N", "N", "Hf", "Hf", "Hf", "Hf", "Hf", "Hf", "N", "N", "N", "N", "N", "N", "Hf", "Hf", "Hf", "Hf", "Hf", "Hf", "N", "N", "N", "N", "N", "N", "Hf", "Hf", "Hf", "Hf", "Hf", "Hf", "N", "N", "N", "N", "N", "N", "Hf", "Hf", "Hf", "Hf", "Hf", "Hf", "N", "N", "N", "N", "N", "N", "Hf", "Hf", "Hf", "Hf", "Hf", "Hf", "N", "N", "N", "N", "N", "N", "Hf", "Hf", "Hf", "Hf", "Hf", "Hf", "Ta", "Ta", "Ta", "Ta", "Ta", "Ta", "Ta", "Ta", "Ta", "Ta", "Ta", "Ta", "Ta", "Ta", "Ta", "Ta", "Ta", "Ta", "Ta", "Ta", "Ta", "Ta", "Ta", "Ta", "Ta", "Ta", "Ta", "Ta", "Ta", "Ta", "Ta", "Ta", "Ta", "Ta", "Ta", "Ta", "Ta", "Ta", "Ta", "Ta", "Ta", "Ta", "Ta", "Ta"], "positions_angstrom": [[-9.58, 11.292, 5.567], [-6.387, 6.777, 5.567], [-9.58, 6.777, 5.567], [-3.194, 6.777, 5.567], [-0.002, 2.262, 5.567], [-3.194, 2.262, 5.567], [-9.579, 9.034, 5.5], [-6.387, 4.519, 5.5], [-6.387, 9.034, 5.5], [-3.194, 4.519, 5.5], [-0.002, 0.004, 5.5], [-0.002, 4.519, 5.5], [-7.983, 9.035, 7.036], [-4.79, 4.52, 7.036], [-4.79, 9.035, 7.036], [-1.598, 4.52, 7.036], [-11.175, 9.035, 7.036], [1.595, 4.52, 7.036], [-7.983, 11.292, 6.962], [-4.791, 6.777, 6.962], [-7.983, 6.777, 6.962], [-1.598, 6.777, 6.962], [1.594, 2.262, 6.962], [-1.598, 2.262, 6.962], [-9.578, 11.288, 8.647], [-6.385, 6.772, 8.647], [-9.578, 6.772, 8.647], [-3.193, 6.772, 8.647], [-0.0, 2.258, 8.647], [-3.193, 2.258, 8.647], [-9.578, 9.03, 8.647], [-6.385, 4.515, 8.647], [-6.385, 9.03, 8.647], [-3.193, 4.515, 8.647], [0.0, 0.0, 8.647], [-0.0, 4.515, 8.647], [-7.975, 9.03, 10.261], [-4.793, 4.517, 10.268], [-4.759, 9.035, 10.284], [-1.59, 4.516, 10.266], [-11.18, 9.033, 10.26], [1.568, 4.513, 10.283], [-7.984, 11.289, 10.23], [-4.787, 6.777, 10.237], [-7.98, 6.777, 10.259], [-1.598, 6.775, 10.242], [1.589, 2.257, 10.257], [-1.603, 2.257, 10.236], [-9.642, 11.283, 11.858], [-6.364, 6.775, 11.859], [-9.519, 6.774, 11.862], [-3.163, 6.789, 11.81], [-0.022, 2.253, 11.857], [-3.223, 2.24, 11.81], [-9.582, 9.029, 11.895], [-6.354, 4.532, 11.983], [-6.368, 9.037, 11.907], [-3.194, 4.516, 11.892], [-0.022, -0.008, 11.906], [-0.039, 4.499, 11.981], [-7.973, 9.097, 13.4], [-4.748, 4.546, 13.516], [-4.81, 9.012, 13.396], [-1.633, 4.48, 13.516], [-11.187, 8.963, 13.402], [1.619, 4.53, 13.395], [-7.988, 11.287, 13.238], [-4.704, 6.752, 13.378], [-7.912, 6.827, 13.484], [-1.595, 6.774, 13.439], [1.519, 2.206, 13.483], [-1.679, 2.276, 13.376], [-10.02, 16.784, 15.808], [-10.499, 13.891, 15.432], [-7.275, 15.663, 16.07], [-12.767, 18.059, 15.157], [-12.998, 15.272, 15.904], [-15.509, 19.331, 15.811], [-15.727, 16.329, 15.905], [-18.246, 20.458, 16.079], [-15.03, 22.227, 15.437], [-20.614, 22.001, 15.533], [-17.676, 23.145, 15.532], [-8.693, 17.664, 18.053], [-9.005, 14.798, 18.083], [-9.223, 11.973, 18.157], [-11.361, 18.88, 18.018], [-11.569, 16.024, 18.046], [-13.965, 20.088, 18.046], [-14.17, 17.232, 18.021], [-16.524, 21.316, 18.088], [-16.838, 18.45, 18.052], [-19.151, 22.573, 18.084], [-19.503, 19.627, 18.156], [-10.157, 16.828, 20.426], [-10.447, 13.955, 20.426], [-7.544, 15.597, 20.426], [-12.769, 18.06, 20.426], [-13.059, 15.186, 20.426], [-15.381, 19.291, 20.426], [-15.671, 16.418, 20.426], [-17.993, 20.522, 20.426], [-15.091, 22.164, 20.426], [-20.605, 21.754, 20.426], [-17.703, 23.396, 20.426], [-8.705, 17.649, 22.756], [-8.996, 14.776, 22.756], [-9.286, 11.903, 22.756], [-11.318, 18.88, 22.756], [-11.608, 16.007, 22.756], [-13.93, 20.112, 22.756], [-14.22, 17.239, 22.756], [-16.542, 21.343, 22.756], [-16.832, 18.47, 22.756], [-19.154, 22.574, 22.756], [-19.444, 19.701, 22.756]]}, "structure_relaxed_by_DFT": {"cell_angstrom": [[3.193, 4.515, 0.0], [-12.77, 9.03, 0.0], [0.0, 0.0, 28.256]], "elements": ["N", "N", "N", "N", "N", "N", "Hf", "Hf", "Hf", "Hf", "Hf", "Hf", "N", "N", "N", "N", "N", "N", "Hf", "Hf", "Hf", "Hf", "Hf", "Hf", "N", "N", "N", "N", "N", "N", "Hf", "Hf", "Hf", "Hf", "Hf", "Hf", "N", "N", "N", "N", "N", "N", "Hf", "Hf", "Hf", "Hf", "Hf", "Hf", "N", "N", "N", "N", "N", "N", "Hf", "Hf", "Hf", "Hf", "Hf", "Hf", "N", "N", "N", "N", "N", "N", "Hf", "Hf", "Hf", "Hf", "Hf", "Hf", "Ta", "Ta", "Ta", "Ta", "Ta", "Ta", "Ta", "Ta", "Ta", "Ta", "Ta", "Ta", "Ta", "Ta", "Ta", "Ta", "Ta", "Ta", "Ta", "Ta", "Ta", "Ta", "Ta", "Ta", "Ta", "Ta", "Ta", "Ta", "Ta", "Ta", "Ta", "Ta", "Ta", "Ta", "Ta", "Ta", "Ta", "Ta", "Ta", "Ta", "Ta", "Ta", "Ta", "Ta"], "positions_angstrom": [[-9.58, 11.292, 5.567], [-6.387, 6.777, 5.567], [-9.58, 6.777, 5.567], [-3.194, 6.777, 5.567], [-0.002, 2.262, 5.567], [-3.194, 2.262, 5.567], [-9.579, 9.034, 5.5], [-6.387, 4.519, 5.5], [-6.387, 9.034, 5.5], [-3.194, 4.519, 5.5], [-0.002, 0.004, 5.5], [-0.002, 4.519, 5.5], [-7.983, 9.035, 7.036], [-4.79, 4.52, 7.036], [-4.79, 9.035, 7.036], [-1.598, 4.52, 7.036], [-11.175, 9.035, 7.036], [1.595, 4.52, 7.036], [-7.983, 11.292, 6.962], [-4.791, 6.777, 6.962], [-7.983, 6.777, 6.962], [-1.598, 6.777, 6.962], [1.594, 2.262, 6.962], [-1.598, 2.262, 6.962], [-9.578, 11.288, 8.647], [-6.385, 6.772, 8.647], [-9.578, 6.772, 8.647], [-3.193, 6.772, 8.647], [0.0, 2.258, 8.647], [-3.193, 2.258, 8.647], [-9.578, 9.03, 8.647], [-6.385, 4.515, 8.647], [-6.385, 9.03, 8.647], [-3.193, 4.515, 8.647], [0.0, 0.0, 8.647], [0.0, 4.515, 8.647], [-7.977, 9.028, 10.256], [-4.789, 4.518, 10.264], [-4.76, 9.032, 10.283], [-1.596, 4.512, 10.264], [-11.179, 9.032, 10.256], [1.567, 4.513, 10.284], [-7.981, 11.288, 10.256], [-4.792, 6.778, 10.255], [-7.989, 6.774, 10.269], [-1.596, 6.772, 10.25], [1.604, 2.256, 10.268], [-1.593, 2.252, 10.255], [-9.636, 11.293, 11.862], [-6.37, 6.776, 11.848], [-9.519, 6.767, 11.862], [-3.169, 6.784, 11.796], [-0.015, 2.254, 11.848], [-3.215, 2.246, 11.796], [-9.578, 9.03, 11.874], [-6.344, 4.526, 11.977], [-6.364, 9.034, 11.895], [-3.192, 4.515, 11.906], [-0.02, -0.004, 11.895], [-0.041, 4.505, 11.977], [-7.958, 9.09, 13.384], [-4.758, 4.541, 13.521], [-4.812, 9.012, 13.37], [-1.627, 4.489, 13.52], [-11.198, 8.97, 13.385], [1.62, 4.533, 13.37], [-7.982, 11.288, 13.254], [-4.707, 6.737, 13.372], [-7.911, 6.834, 13.46], [-1.596, 6.773, 13.384], [1.526, 2.196, 13.46], [-1.677, 2.293, 13.372], [-10.006, 16.77, 15.805], [-10.514, 13.862, 15.389], [-7.239, 15.687, 16.08], [-12.77, 18.06, 15.175], [-13.027, 15.213, 15.824], [-15.532, 19.35, 15.805], [-15.704, 16.393, 15.824], [-18.298, 20.434, 16.081], [-15.024, 22.258, 15.389], [-20.626, 22.032, 15.534], [-17.682, 23.118, 15.534], [-8.689, 17.654, 18.022], [-9.034, 14.783, 18.035], [-9.226, 11.97, 18.13], [-11.368, 18.864, 17.964], [-11.594, 16.019, 17.982], [-13.943, 20.1, 17.983], [-14.169, 17.255, 17.964], [-16.503, 21.336, 18.035], [-16.848, 18.465, 18.022], [-19.154, 22.575, 18.035], [-19.503, 19.634, 18.13], [-10.157, 16.828, 20.316], [-10.447, 13.955, 20.316], [-7.544, 15.597, 20.316], [-12.769, 18.06, 20.316], [-13.059, 15.186, 20.316], [-15.381, 19.291, 20.316], [-15.671, 16.418, 20.316], [-17.993, 20.522, 20.316], [-15.091, 22.164, 20.316], [-20.605, 21.754, 20.316], [-17.703, 23.396, 20.316], [-8.705, 17.649, 22.646], [-8.996, 14.776, 22.646], [-9.286, 11.903, 22.646], [-11.318, 18.88, 22.646], [-11.608, 16.007, 22.646], [-13.93, 20.112, 22.646], [-14.22, 17.239, 22.646], [-16.542, 21.343, 22.646], [-16.832, 18.47, 22.646], [-19.154, 22.575, 22.646], [-19.444, 19.701, 22.646]]}, "run_times": ["search of a film's placings with PET-MAD (116 atoms): 54 s on 16 vCPUs (AMD EPYC).", "r²SCAN+rVV10 relaxation of a slab, 5 runs (44 to 116 atoms): 44 to 563 s each on 16 vCPUs (AMD EPYC)."]}